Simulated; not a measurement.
{"formula": "Na3AcPu2S6", "space_group": "C2/m", "property": "altermagnetism and spin splitting", "method": {"name": "r²SCAN", "program": "dft", "known_error": "Its classing of a given order agreed with a second analysis for all 137 antiferromagnets in our tests, so it is as sure as the calculated order and structure."}, "notes": ["The values leave out spin–orbit coupling.", "The remaining notes are on the crystal's structure and ground state.", "A partly filled 5f shell has several states in r²SCAN, and a calculation can end in one that is up to 0.1 eV per atom above the lowest, with another gap and another ranking of the magnetic orders.", "The moments on plutonium are the spins alone, without the orbital moment, which opposes the spin and is usually as large or larger. The real moments on plutonium, and their order, may be quite different, or they may vanish. With five 5f electrons plutonium's real moment is about 1 μB at most, and with six it is zero, so a larger spin here doesn't mean a larger real moment.", "r²SCAN puts the filled 5f levels of plutonium too high and the empty ones too low, so the real gap may be much wider than r²SCAN's.", "With spin–orbit coupling a gap in r²SCAN is usually too narrow, so it needn't be nearer the real one than the gap without.", "r²SCAN can choose the wrong magnetic order, or give one to a crystal that really has none."], "caution": "The crystal's structure or ground state is in some doubt; see the notes after the results.", "values": {"is_altermagnet": false, "largest_spin_moment_within_a_sphere_μB": 4.75}, "structure": {"cell": {"a": 7.251, "b": 12.562, "c": 7.048, "beta": 110.12}, "sites": [["Na", "2a", 0, 0, 0], ["Na", "4g", 0, 0.3317, 0], ["Ac", "2d", 0, 0.5, 0.5], ["Pu", "4h", 0, 0.1667, 0.5], ["S", "4i", 0.2309, 0, 0.7368], ["S", "8j", 0.2479, 0.1742, 0.2665]], "relaxed_in": "r²SCAN", "starting_structure": "a calculated one from the Alexandria database"}, "ground_state": {"method": "r²SCAN", "program": "dft", "energy_above_hull_meV_per_atom": 10, "magnetic_order": "antiferromagnetic"}, "notes_on_the_results": {"notes": ["In the calculated order, spins are opposed in 1/3 of the Pu–Pu pairs at 4.19 Å. The real crystal's pattern can be another.", "It isn't an altermagnet, since a translation takes one spin's atoms to the other's, which makes the two spins' bands the same at every k-point. None of the orders that were searched is one.", "The remaining notes are on the crystal's structure and ground state.", "In its magnetic order, a distortion shifts atoms by up to 0.02 Å, which is averaged out in the structure that is given.", "The ground state's band edges weren't searched for again with spin–orbit coupling, so its gap with that may be too wide."]}}